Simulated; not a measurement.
{"formula": "CaIr4Ge2", "space_group": "P4_2/mnm", "property": "plasma frequency and Fermi velocity", "method": {"name": "r²SCAN", "program": "The DFT code and BoltzTraP2 26.3.1", "known_error": "In our tests on 28 metals, its plasma frequencies missed the measured ones by 13% in the median and were mostly too high, most of all in the magnets Fe and FeSn, at 1.7 and 2.6 times the measured."}, "notes": ["BoltzTraP2 interpolated the bands from 3978 irreducible k-points. The sums over the Fermi surface are at 300 K, without spin–orbit coupling. The plasma frequency is Drude's, unscreened. All electrons are taken to have one mean free path λ, which isn't calculated. Correlations that make electrons heavier are left out."], "structure": {"cell": {"a": 7.704, "c": 3.898}, "sites": [["Ca", "2a", 0, 0, 0], ["Ir", "8i", 0.1559, 0.5769, 0], ["Ge", "4f", 0.2742, 0.2742, 0]], "relaxed_in": "r²SCAN", "starting_structure": "a calculated one from the Alexandria database"}, "values": {"plasma_frequency_eV": 3.21, "rms_fermi_velocity_1e5_m_per_s": 4.37, "resistivity_times_mean_free_path_1e-16_ohm_m2": 22.0, "lowest_plasma_frequency_eV": 3.02, "highest_plasma_frequency_eV": 3.57, "resistivity_times_mean_free_path_along_best_axis_1e-16_ohm_m2": 17.0, "resistivity_times_mean_free_path_along_worst_axis_1e-16_ohm_m2": 25.8}, "ground_state": {"method": "r²SCAN", "program": "dft", "energy_above_hull_meV_per_atom": 43, "magnetic_order": "none"}, "notes_on_the_results": {"notes": ["The plasma frequency is 3.02 eV in the ab plane and 3.57 along c, with a root mean square of 3.21. On their own k-mesh, these sums have 0.34 states per eV and atom at the Fermi level.", "The resistivity times λ is 25.8 × 10⁻¹⁶ Ω m² in the ab plane and 17.0 along c, with a harmonic mean of 22.0."]}, "run_times": {"this_property": ["r²SCAN single point with band energies (14 atoms, 180 k-points, bands at 42 k-points): 42 s on 4 vCPUs (Intel Xeon).", "r²SCAN single point with band energies, 14 runs (14 atoms, 180 k-points): from 19 s (bands at 100 k-points) to 55 s (bands at 588 k-points) on 16 vCPUs, summing to 7.9 min.", "BoltzTraP2, band interpolation and Boltzmann transport, 5 runs (14 atoms): from 3 s (8 bands, 42 irreducible k-points) to 17 s (10 bands, 1,485 irreducible k-points) on 4 vCPUs (AMD EPYC), summing to 33 s.", "BoltzTraP2, band interpolation and Boltzmann transport (14 atoms, 10 bands, 3,978 irreducible k-points): 86 s on 32 vCPUs (AMD EPYC).", "Together these used 3.0 vCPU-hours."]}}